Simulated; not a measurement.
{"formula": "GaAsO4", "space_group": "P3_121", "property": "point defect", "of": {"defect": "interstitial H"}, "method": {"name": "HSE06 supercell at one k-point, with the atoms held where r²SCAN left them after a search in PBEsol, and corrected for its size", "program": "VASP 6.6.1, with our DFT code for the band gap and the permittivities, and pydefect 0.10.1 for the correction", "known_error": "This sort of defect wasn't checked systematically, but donors' levels deeper than 0.1 eV were 0.3 eV from measured ones on average, and anion vacancies' 0.5 eV."}, "notes": ["Charges from +1 to −1 were calculated, in a supercell of 72 atoms whose images lie 10.0 Å apart. There, at one mean-value k-point, away from Γ, VASP relaxed twelve defect structures with PBEsol, and then, with r²SCAN, the best at each charge that the defect held. A relaxation stops, often at its first step in the second functional, once it is predicted to gain under 4 meV more in the first or 8 meV in the second, and that gain is counted. One that runs out of steps may have up to 50 meV left. The size correction (after Kumagai and Oba) uses a static permittivity of 5.9 to 6.0 by axis.", "Only its likeliest places were calculated, so a lower one may have been missed. Only the nearest neighbours are listed, so longer bonds may be left out.", "The remaining notes are on the crystal's structure and ground state.", "The gap in r²SCAN is typically 20 to 30% too narrow, by our tests."], "caution": "Some of these results are doubtful; see the notes after them.", "structure": {"cell": {"a": 4.999, "c": 11.439}, "sites": [["Ga", "3a", 0.451, 0, "1/3"], ["As", "3b", 0.4491, 0, "5/6"], ["O", "6c", 0.0801, 0.6825, 0.2836], ["O", "6c", 0.1014, 0.7044, 0.7949]], "relaxed_in": "r²SCAN", "starting_structure": "a measured one from the Crystallography Open Database"}, "values": {"host_band_gap_eV": 5.41, "stable_charges": [1, 0, -1], "further_charges_may_be_stable": true, "transition_levels": [{"charges": "+1/0", "above_valence_band_eV": 4.6, "below_conduction_band_eV": 0.81}, {"charges": "0/-1", "above_valence_band_eV": 5.0, "below_conduction_band_eV": 0.4}]}, "ground_state": {"method": "r²SCAN", "program": "our DFT code", "energy_above_hull_meV_per_atom": 0, "magnetic_order": "none"}, "notes_on_the_results": {"notes": ["VASP then ran HSE06 on three of the defect's structures and on the perfect cell, with the atoms held. Those are the states that were stable in r²SCAN or might become so, and the hybrid hasn't tested any other charge. The valence-band top is the perfect cell's highest level, moved by r²SCAN's step from its k-point to the true top, and the gap of 5.4 eV is HSE06's by our DFT code.", "As the Fermi level rises through the gap, the defect's charge goes from +1 to 0, then −1. (+1/0) lies 4.60 eV above the valence-band top and 0.81 eV below the conduction-band bottom. (0/−1) lies 5.00 eV above the valence-band top and 0.40 eV below the conduction-band bottom.", "Counting from the valence-band top, the study from r²SCAN's energies, in the same gap, has (+1/0) at 3.77 eV. That study's energy at a charge of 0 isn't plain r²SCAN's, whose self-interaction tends to spread a carrier. The trapped electron's energy is taken from its orbital, as calculated in the same structure without that carrier. Not all of that study's levels are settled.", "At a charge of +1, it has 1 O at 1.09 Å. At a charge of 0, with one unpaired electron and 80% of the atoms' spin on one As and two O, it has 1 O at 0.99 Å. At a charge of −1, it has 1 As at 1.52 Å.", "With self-interaction taken out, the study in r²SCAN traps an electron 1.64 eV from the conduction-band bottom, at a charge of 0. Methods can differ by half an eV or more on such a carrier, even on one structure.", "No starting structure put a second electron into the first one's distortion, so a state with two may lie lower than any here, which would deepen its level or add one.", "HSE06 often makes so wide a gap too narrow, by a few tenths of an eV or, in the widest, by over 2 eV, so levels may lie further from one edge or both than is given, and one just inside the true gap may be missed."]}, "run_times": {"this_property": ["Our DFT code, r²SCAN single point (18 atoms, 50 k-points): 8 s on 4 vCPUs (AMD EPYC 9R45).", "Our DFT code, HSE06 single point (18 atoms, 36 k-points): 29 s on 16 vCPUs (AMD EPYC).", "Our DFT code, r²SCAN single point with band energies (18 atoms, 72 k-points, bands at 4 k-points): 12 s on 4 vCPUs (Intel Xeon 6975P-C).", "Our DFT code, r²SCAN DFPT Γ-point phonons, permittivity and Born charges with their ground state (18 atoms, 50 k-points, further k-points of its own for the field's response): 1.8 min on 4 vCPUs (Intel Xeon 6975P-C).", "pydefect, finite-size charge corrections, 19 runs: 2 to 3 s each on 4 vCPUs, summing to 42 s.", "Its runs, timed or not, include those on the perfect crystal, and the semilocal search for the defect's structures."]}}